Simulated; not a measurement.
{"film": "amorphous In–Mg–Zn oxide (In:Mg:Zn = 3:1:2)", "defect": "one added H", "series": "Added H atoms in amorphous In–Mg–Zn oxide (In:Mg:Zn = 3:1:2), from site to site", "method": "Plane-wave PAW DFT in our DFT code, at the one k-point (¼, ¼, ¼) and at the film's own fixed lattice. r²SCAN found the structures, with the middle of a smooth cutoff at 330 eV in the searches and then at 540 eV. HSE06, DD-PBE0 and HISS are single points at those structures, at 510 eV. DD-PBE0 has 1/ε∞ = 0.265 of exact exchange, by the film's calculated ε∞, and HISS is a double range-separated hybrid. An even number of electrons was relaxed without spin, and then tested for a lower magnetic state in r²SCAN, but in the hybrids only at saddles with a narrow gap. \"HSE06, relaxed\" is no single point, but has each structure converged again in HSE06. At each charge DFT relaxed starting structures about the site, and for a full shell that stayed there a learned potential proposed more. The lowest form at the site was taken, which needn't be the lowest in the cell. Where hops were searched, it then settled, step by step, into any lower minimum that it reaches with its electrons kept, either over less than 0.2 eV or, if that minimum is no hop away, by a way no higher than its lowest hop. Values are for the settled form unless they say otherwise. H was searched throughout one sphere, of radius 3.5 Å about an O, so its forms lie at different places. At +1 it's a hydroxyl. At −1 it was searched as H⁻ on metal, and separately as a hydroxyl beside two electrons that metals trap within 4.2 Å of the H, and a level takes the lower of those in each method unless it says otherwise. That second search mostly began by drawing two metals together as the O between them made way, or by making room for a lone pair on any Sn, Sb or Ge. It had no learned potential, hops or settling, so how fast its form arises is unknown, and charge 0 wasn't started from it. A formation energy has the Fermi level at the conduction edge, counts O from ½O₂ and H from ½H₂ at rest, and has Kumagai and Oba's correction for a charge's images. A level (q/q′) is the Fermi level at which those charges tie. Levels are counted from the same method's conduction edge in the perfect cell, with its atoms at rest, so a negative one is in the gap and a positive one in the band. That edge is at Γ, from a 2×2×2 mesh. Electrons that spread over more than a quarter of the atoms are the band's, and give no value. Atoms' shares and charges, lengths and harmonic wavenumbers are r²SCAN's. A free energy adds the ideal gas and three modes for each atom that comes or goes, and no other change in the film's vibrations or edges. To see whether the glass itself had relaxed, each full shell's form was undone, with any missing O put back in the best of up to 25 holes. A form one hop away wasn't, and may include such a gain. It's the end of one of the lowest few hops, and others may end lower. A metal counts as bonded to O and to H within 2.65 and 2.45 Å for In, 2.65 and 2.45 Å for Mg and 2.5 and 2.25 Å for Zn. A bond to O is broken or made if it passes that by 0.15 Å on both sides. Coordinates are in Å from the O, the vacant site, the H or the middle of two H.", "film's_making": "The film is modelled by 6 cubic and periodic cells of 162 atoms, with no surface and no hydrogen of their own. They're fully oxidised (In at +3, Mg at +2, Zn at +2), so no cation dopes them, and they have no carriers. A learned potential cooled each from a melt, at 30 K/ps from 1,900 to 700 K, at no pressure. Its cations began mixed at random, and cells so small can't show whether they would separate. 1 more of this film's cells was dropped for beginning to crystallise. r²SCAN relaxed the cells to zero pressure, though a cube keeps a shear stress, mostly of 1 to 2 GPa, and aged them: it put a vacancy (neutral, and +2) or a proton at each O, or a hydride beside each metal atom, relaxed, undid that and relaxed again, and kept forms that were over 0.04 eV lower with no O–O or metal–metal bond. A wider search can still find lower ones. A sputtered or ALD film isn't made so, and its structure may differ.", "known_errors": "A random sample of defects was repeated, across some tens of amorphous oxides of In or Sn with various other cations. At the same structures, 34 r²SCAN levels differed in VASP by 0.03 eV, and 70 formation energies by 0.05 (root mean squares; 2 and 4% of the gap). From each method's conduction edge, 136 levels lay on average 0.53 eV higher in r²SCAN than in the RPA with G₀W₀'s edge, and 0.38 higher in HSE06 (20 and 14% of G₀W₀'s gap). DD-PBE0's and HISS's differed from the RPA's by 2 and 4% of it (root mean squares), though their gaps are 19 and 23% wider. None of those was a one-electron level, or that of a hydroxyl's own search. At 16 sites in ten oxides with other cations than In, Ga and Zn, about 50% more starts were added to r²SCAN's search for a hydroxyl at −1. Fourteen kept their energy within 0.05 eV. One came out 0.09 eV higher, and one 0.74 lower, which lowers its level by about a third of r²SCAN's gap. The following tests are of the same methods in amorphous In–Ga–Zn oxides. At 34 sites r²SCAN's search was repeated with twice the effort and another seed. Of their 60 forms, 49 kept their energy within 0.05 eV. Seven came out lower, by up to 0.4 eV (about 30% of r²SCAN's gap), and four higher, by up to 0.75. Forms in five compositions were relaxed again in cells eight times as large, in r²SCAN at the lower cutoff and with no new search. Some bare vacancies then gave their electrons to the band, and fell by 0.4 to 1.5 eV (30% of r²SCAN's gap or more), so the small cell can hold forms that a film wouldn't. They were all three neutral ones whose filled level lay within 0.3 eV of the conduction edge, three of 13 from there to 0.7, and seven of nine at +1 within 0.6, but none of 13 deeper forms. With electrons kept at the defect, 39 levels moved by 0.05 eV (root mean square; 4% of that gap), and 81 formation energies by 0.06, but 20 others, in which more than five atoms move over 0.5 Å, by 0.18 (15%). Those tests were made before the hydroxyl was searched at −1. With about twice the starts its energy stayed within 0.05 eV at 17 of 24 sites, fell at six, by up to 0.3 eV (about 25% of r²SCAN's gap), and rose at one, by 0.4. A site then also starts from the whole cell's other minima, which lowered about one in eight, by a median of 0.3 eV and up to 1.2. Others may be missed by as much. In cells eight times as large, 20 forms with two electrons trapped beside one H were relaxed again too. Five of the nine whose filled level lay over r²SCAN's conduction edge or within 0.3 eV of it gave them to the band, but none of 11 deeper ones. With their electrons kept, their levels moved by 0.05 eV (root mean square; 3% of r²SCAN's gap). With the hydroxyl, 13 r²SCAN levels differed in VASP by 0.02 eV (2% of the gap), and 11 lay on average 0.57 eV over the RPA's, HSE06's 0.36 over, DD-PBE0's 0.04 under and HISS's 0.06 over (19, 12, 1 and 2% of G₀W₀'s gap). The correction for images puts its whole charge at the H, which by a model of two point charges lowers its level by about 0.02 eV.", "lab_check": "Nothing that this method gives for defects in this film has been checked against measurements. Against six measured amorphous oxides with Sn or Mg, HSE06's gaps were on average 31% too narrow, and HISS's and DD-PBE0's 12 and 15% off (root mean squares). What follows is of the same method in oxides of In, Ga and Zn alone. We found no measured thermodynamic level or formation energy of this defect in an amorphous film, so those and their trends with composition are unchecked. r²SCAN and HSE06 make H a shallow donor in crystalline ZnO, In₂O₃ and β-Ga₂O₃, as H or muonium is observed to be, while DD-PBE0 and HISS put its (+1/−1) level 0.3 eV under β-Ga₂O₃'s conduction edge. In dense amorphous InGaZnO₄ each method makes the lowest H⁺ stabler than the lowest H⁻ up to the conduction edge, in all eight cells, and in HSE06 no neutral atom was stable at any of 58 sites, as measured carriers and muons imply. A hydroxyl beside two trapped electrons, which was searched after that check, is stabler than the cell's lowest H⁺ at the edge in one of them in DD-PBE0 and HISS, and in none in r²SCAN or HSE06. With no bar set, H⁻'s filled level there (at the 50 or so sites where it stood out from the valence band) was on average 27% shallower in HSE06 than a measured state that grows with H but may be OH's, and 3 to 6% deeper in HISS and DD-PBE0. Five of hydrogen's harmonic wavenumbers in crystalline ZnO and In₂O₃ were 5.3% from measured ones in r²SCAN (root mean square, with the stretches' anharmonicity taken out), which just misses our bar of 5%. HSE06's gap of amorphous InGaZnO₄ is 21% under measured ones, and DD-PBE0's and HISS's are 8 to 9% over.", "cell": {"atoms": "In36 Mg12 Zn24 O90", "side_Å": 12.77, "film's_density_g/cm³": 5.93}, "site": "cell 1, site 150, an O that was chosen at random, apart from its cell's others", "cell's_gap_eV": {"r²SCAN": 1.08, "HSE06": 2.12, "DD-PBE0": 2.95, "HISS": 2.97, "HSE06, relaxed": 2.2}, "calculated_static_permittivity_in_the_correction": 13.3, "charges": [{"charge": "+1", "starting_structures": "50, of which 10 went to another place or bonding", "hydrogen_is": "a hydroxyl", "hydrogen": [{"nearest_O_Å": 1.033, "next_O_Å": 1.43, "between_those_O_Å": 2.46, "nearest_O's_metals": "In at 2.06 Å (5 O), In at 2.10 Å (6 O)", "Bader_charge_e": 0.62}], "from_the_chosen_site_Å": 3.26, "film's_change": {"furthest_move": "O by 1.33 Å", "move_over_0.5_Å": "4 O, 1 Zn and 1 In", "bonds_broken": "2 In–O and 3 Zn–O", "bonds_made": "2 In–O and 1 Zn–O"}, "atoms_within_3.5_Å_xyz": "H 0.00 0.00 0.00; O 0.56 -0.57 -0.65; O -0.67 0.75 1.02; In 2.32 0.49 -0.65; In 0.18 -2.47 0.17; Zn -2.13 -0.59 1.17; In -1.85 1.83 -0.55; O -1.88 -1.97 -0.20; In 0.70 0.83 2.57; O -1.51 0.70 -2.40; O 2.61 0.41 1.66; Zn -2.18 -1.10 -2.01; O 1.52 1.54 -2.39; Zn 0.18 0.50 -3.32; O -0.30 -2.31 2.47; O -3.34 0.88 0.51", "H's_wavenumbers_cm⁻¹": [2382, 1337, 1128], "formation_energy_eV": {"r²SCAN": -0.95, "HSE06": -0.85, "DD-PBE0": -0.51, "HISS": -0.64, "HSE06, relaxed": -0.79}, "of_which_the_images'_correction_in_r²SCAN_eV": 0.07}, {"charge": "0", "searched_without": "any start from the hydroxyl beside trapped electrons, which with one electron may be a form too, and the lowest", "starting_structures": "2, of which 1 trapped their charge elsewhere in the film and 1 gave electrons to the conduction band", "no_form": "r²SCAN found none here, and the hybrids weren't tried."}, {"charge": "−1", "searched_as": "H⁻ on metal", "starting_structures": "45, of which 5 went to another place or bonding and 8 gave electrons to the conduction band", "hydrogen_is": "H on metal", "hydrogen": [{"nearest_O_Å": 2.704, "its_metals": "In at 1.81 Å (4 O)", "Bader_charge_e": -0.44}], "from_the_chosen_site_Å": 3.03, "film's_change": {"furthest_move": "O by 0.34 Å"}, "atoms_within_3.5_Å_xyz": "H 0.00 0.00 0.00; In 1.72 -0.54 -0.11; Zn -0.80 -1.88 -1.46; O 1.20 -1.36 2.00; O -1.81 -2.03 0.19; O 1.20 -1.30 -2.11; Mg -2.89 0.13 -0.17; O 2.48 1.46 -0.56; O -2.10 -0.49 -2.12; In -0.35 -2.81 1.59; O -2.56 2.15 -0.69; Mg 2.18 2.23 1.40", "H's_wavenumbers_cm⁻¹": [1446, 651, 520], "highest_filled_Kohn–Sham_level_with_over_8%_on_H,_where_near_or_over_the_valence_edge_eV": {"r²SCAN": -1.04, "HSE06": -1.85, "DD-PBE0": -2.66, "HISS": -2.59, "HSE06, relaxed": -1.91}, "formation_energy_eV": {"r²SCAN": 0.9, "HSE06": 0.82, "DD-PBE0": 0.46, "HISS": 0.5, "HSE06, relaxed": 0.77}, "of_which_the_images'_correction_in_r²SCAN_eV": 0.12, "to_add_for_a_free_energy_eV": {"for its H, against 0.05 bar of H₂": {"100 °C": 0.27, "250 °C": 0.39}}}, {"charge": "−1", "searched_as": "a hydroxyl beside two trapped electrons", "starting_structures": "99, of which 52 gave electrons to the conduction band, 11 went to another place or bonding and 4 trapped their charge elsewhere in the film", "hydrogen_is": "a hydroxyl", "hydrogen": [{"nearest_O_Å": 0.966, "next_O_Å": 2.45, "between_those_O_Å": 2.93, "nearest_O's_metals": "Mg at 2.20 Å (5 O), In at 2.30 Å (5 O)", "Bader_charge_e": 0.53}], "trapped_electrons": {"of_the_highest_filled_level": "In with 3 O has 23% (and gains 0.80 e), Zn with 3 O has 13% (and gains 0.29 e)", "closest_of_those_metals": "In–Zn at 2.60 Å, against 3.05 in the perfect film"}, "from_the_chosen_site_Å": 3.09, "film's_change": {"furthest_move": "O by 2.88 Å", "move_over_0.5_Å": "1 O", "bonds_broken": "2 In–O and 1 Zn–O", "bonds_made": "1 In–O"}, "atoms_within_3.5_Å_xyz": "H 0.00 0.00 0.00; O -0.14 -0.91 0.31; O -2.15 1.06 -0.53; Mg -2.34 -1.00 0.30; In 2.02 -1.68 0.17; O 2.63 0.31 -0.34; O 0.83 2.25 1.21; In -1.19 2.53 0.62; Mg 1.89 1.54 -1.74; Zn -0.64 -2.65 -1.41; Mg 2.47 1.11 1.62; O 0.52 0.97 -3.07; In -0.81 -0.68 -3.10; O 1.53 -2.47 -1.74", "H's_wavenumbers_cm⁻¹": [3750, 836, 452], "trapped_electrons'_Kohn–Sham_level_eV": {"r²SCAN": -0.6, "HSE06": -1.22, "DD-PBE0": -1.99, "HISS": -1.77, "HSE06, relaxed": -1.22}, "formation_energy_eV": {"r²SCAN": 0.41, "HSE06": 0.26, "DD-PBE0": -0.08, "HISS": 0.07, "HSE06, relaxed": 0.23}, "of_which_the_images'_correction_in_r²SCAN_eV": 0.08, "relaxed_at_+1,_in_r²SCAN_at_the_lower_cutoff": {"over_the_form_given_at_+1_eV": 0.28, "film's_furthest_atom_from_its_first_place_Å": 0.74}}], "level_(+1/−1)_from_the_conduction_edge_eV": {"r²SCAN": 0.68, "HSE06": 0.56, "DD-PBE0": 0.21, "HISS": 0.35, "HSE06, relaxed": 0.51}, "that_level_with_each_form_at_−1_eV": {"searched as H⁻ on metal": {"r²SCAN": 0.93, "HSE06": 0.83, "DD-PBE0": 0.48, "HISS": 0.57, "HSE06, relaxed": 0.78}, "searched as a hydroxyl beside two trapped electrons": {"r²SCAN": 0.68, "HSE06": 0.56, "DD-PBE0": 0.21, "HISS": 0.35, "HSE06, relaxed": 0.51}}, "stable_charge_at_the_conduction_edge,_before_any_hop": {"r²SCAN": "+1", "HSE06": "+1", "DD-PBE0": "+1", "HISS": "+1", "HSE06, relaxed": "+1"}, "those_methods_agree_on_it": true, "repeats": [{"method": "r²SCAN in VASP 6.6.1, with its usual PAW potentials (In_d, Mg_pv, Zn, O and H), at 600 eV and at the same k-point and structures. Where a filled level lies within 0.5 eV of the conduction edge, the lower of a singlet and a triplet is taken. A charged cell's PBEsol start warns of BRMIX, as it begins from neutral atoms. The gases, the alignment, the gap and the edge are VASP's own, the last two from a run at Γ alone.", "cell's_gap_eV": 1.05, "formation_energy_by_charge,_with_the_first_form_at_−1_eV": {"+1": -0.9, "−1": 0.88}, "level_(+1/−1)_with_the_first_form_at_−1,_from_the_conduction_edge_eV": 0.89}], "notes": ["At charge +1, the film doesn't go back once the defect is undone, but in r²SCAN stays 0.16 eV over where it began.", "In the second form at −1, the film doesn't go back once the defect is undone, but in r²SCAN stays 0.10 eV over where it began."], "note_on_the_runs": "A run of rough relaxations has up to four, with the time of all and the steps of the longest.", "run_times": ["rough r²SCAN relaxations of a search, in our DFT code, 57 runs (162 to 163 atoms): 141 to 1,302 s each on 4 vCPUs (AMD EPYC, Intel Xeon).", "relaxations with a learned potential, and not DFT, 2 runs (163 atoms): 6 to 7 s each on one shared H100.", "r²SCAN relaxation and single point, in our DFT code, 6 runs (162 to 163 atoms): 170 to 317 s each on 8 vCPUs (AMD EPYC, AMD EPYC 9755, Intel Xeon).", "single points in HSE06, DD-PBE0, HISS, with the search for lower states, in our DFT code, 4 runs (162 to 163 atoms): 40 to 77 s each on one H100.", "HSE06 relaxation and single point, in our DFT code, 4 runs (162 to 163 atoms): 22 to 29 s each on one H100.", "r²SCAN force constants by finite differences, in our DFT code, 3 runs (163 atoms): 194 to 348 s each on 8 vCPUs (AMD EPYC).", "the molecule H₂ in each method, in our DFT code (2 atoms): 104 s on one H200.", "single points in r²SCAN, HSE06, DD-PBE0, HISS, with the search for lower states, in our DFT code (162 atoms): 127 s on one H100.", "single points in HSE06, with the search for lower states, in our DFT code (162 atoms): 46 s on one H100."]}